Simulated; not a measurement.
{"case": "Ir in place of Ti at the interface of C49-TiSi₂(131) on Si(111)", "method": "The results below are calculated by density functional theory, and not measured. Each follows the name of its functional. The learned potential PET-MAD relaxed 248 starting structures. From its lowest, r²SCAN in our DFT code (PAW, 500 eV, Gaussian smearing of 0.1 eV) relaxed 17 to 0.02 eV/Å on a shifted 3×2 k-mesh, and gave the listed sites' values on 6×4. The slab has a dipole correction. Its two ends are held, at the distance that PET-MAD's relaxation or else the clean cell gave, unless r²SCAN's stress across it was over 0.3 GPa and so reset that. HSE06, also in our DFT code, ran on the whole cell at r²SCAN's structures. Its value is its difference from r²SCAN on 4×3, added to r²SCAN's. Taking that on 3×2 instead moves the energies and shifts that are given by up to 0.01 eV. For 3 of HSE06's sites our DFT code warned that a state with a gap or unpaired electrons might lie lower, which wasn't pursued. Band edges are the bulk crystal's in the same functional, placed in the cell by the potential at its atoms. For the lower density, only each region's lowest site, and any undistorted rival of a distorted one, were relaxed again by r²SCAN in a wider cell, with spin where they had it and values on 3×3. The meshes leave a change of under about 0.03 eV between the densities unresolved. A site has spin only where a moment is given. Nothing has spin–orbit coupling.", "check_against_measurements": "This method failed its check against measurements: r²SCAN missed 14 segregation and partition energies at silicides and germanides by 0.46 eV (root mean square), against 0.28 eV for guessing zero, though nearly all of those rest on one study each and about half weren't at equilibrium. Its shifts at the lowest site missed 22 measured changes in the effective barrier, mostly at unknown densities of dopant, by 0.26 eV, against 0.29 eV for guessing no change, and had the right sign for only 11 of the 15 that were 0.1 eV or more. No measurement tested the segregation energy from the semiconductor's interior, which site is lowest, the barriers themselves, or any value in HSE06 or at the lower density.", "numerical_checks": "In 24 cases at contacts, r²SCAN single points in VASP came within 0.08 eV of our DFT code's for one segregation energy each and any shift, and a finer k-mesh moved those by up to 0.04 eV. A longer search found no lower site for that energy but for a form of Se in Si that only a dense sheet can take. A slab thinner by a fifth moved four dopants' energies at one contact by up to 0.07 eV from the semiconductor's interior and 0.13 eV from the metal's.", "limits": "This is one ordered interface at 0 K, with one dopant atom in each cell. It has no steps, dislocations, vacancies, clusters or second phases, which can dominate a real sample, and nothing tests whether so much of the dopant would dissolve.", "interface": "Calculated figures here are r²SCAN's, unless another method is named. C49-TiSi₂ (space group Cmcm, with a = 3.53, b = 13.52 and c = 3.57 Å before straining) is laid with its (131) face on Si(111), and its [1 −1 2] direction along the semiconductor's [1 0 −1]. The semiconductor has r²SCAN's own lattice, and the contact is strained to fit it, by −1.8% along that direction and +1.1% across it, with a shear strain of 1.5%. This orientation was picked because it fits a small cell, and needn't be the one in which a real film grows. The Si ends in a plane of 6 Si. The next plane has 8 Si and 4 Ti, and the one over it 8 Si and 4 Ti. The bonds from the semiconductor to the contact, up to 1.2 times the sum of the covalent radii, are 4 Si–Ti of 2.55 to 3.00 Å and 4 Si–Si of 2.40 to 2.53 Å. The slab has 29 Å of the semiconductor under 16 Å of the contact. The contact's far face is held on the strained crystal's sites, and is bare. Hydrogen closes every bond of the semiconductor's far face. The learned potential PET-MAD searched over where each crystal ends and how the two lie, with single atoms of Ti and Si added or removed, and r²SCAN relaxed 10 of its lowest structures. The lowest of those was taken. Short anneals with that potential then found no lower arrangement of the same atoms. The search may have missed a lower structure, and kept only abrupt ones, so any mixing or further reaction of the two crystals is left out. The structure wasn't compared with a measured one.", "definitions": "The segregation energy is that of the cell with Ir on the lowest site found at the interface, less that with it on the lowest found in one side's interior, both in place of Ti. It is negative where the dopant prefers the interface, which reaches from about 3.2 Å under the boundary to 4.5 Å over it. The boundary is the height at which Si, below, meets C49-TiSi₂. The energies in sites count from that lowest site at the interface. Every cell is neutral and has one dopant, so in an interior too the dopants form a sheet. Its carriers can pass to the other side, 1 to 2 nm away, so that reference isn't a bulk crystal's at a set Fermi level. The shift is the doped cell's barrier for electrons less the clean cell's, from the electrostatic potential at the deep atoms of each side, so that it includes any band bending in the first 1 to 2 nm. The barrier for holes changes by as much the other way. A barrier lies between the Fermi level and a band edge of bulk Si, and is negative where the Fermi level is in that band. Ir was also tried in place of Si or as an interstitial, with DFT only where the potential put that near the lowest. Sites that replace different atoms are compared at the chemical potentials that the crystals Si and TiSi₂ set.", "warnings": ["Some of these results are doubtful; see the notes after them."], "dopant_density_in_1e14_per_cm2": 1.3, "segregation_energy_eV": {"from the interior of C49-TiSi₂": {"r2SCAN": -2.44, "HSE06": -2.44}}, "electron_barrier_shift_eV": {"r2SCAN": -0.12, "HSE06": -0.14}, "lowest_site_at_the_interface": {"relaxed_in": "r2SCAN", "place": "the first atomic layer of C49-TiSi₂", "sort": "in place of Ti", "height_over_the_boundary_A": 1.3, "neighbours": "8 Si at 2.40 to 3.21 Å and 4 Ti at 3.18 to 3.44 Å", "replaces_atom": 146}, "barriers_eV": {"r2SCAN": {"clean": {"for electrons": 0.68, "for holes": 0.1}, "doped": {"for electrons": 0.56, "for holes": 0.22}}, "HSE06": {"clean": {"for electrons": 0.89, "for holes": 0.26}, "doped": {"for electrons": 0.75, "for holes": 0.4}}}, "at_a_lower_density_in_r2SCAN": {"dopant_density_in_1e14_per_cm2": 0.65, "segregation_energy_eV": {"from the interior of C49-TiSi₂": -2.53}, "electron_barrier_shift_eV": -0.05, "neighbours_at_the_interface": "8 Si at 2.39 to 3.32 Å and 3 Ti at 3.19 to 3.39 Å"}, "over_all_sorts_of_site_in_r2SCAN": {"lowest_sort": {"at the interface": "in place of Si", "inside Si": "in place of Si", "inside C49-TiSi₂": "in place of Si"}, "segregation_energy_eV": {"from the interior of Si": -2.56, "from the interior of C49-TiSi₂": -1.87}, "electron_barrier_shift_eV": -0.13}, "sites": [{"relaxed_in": "r2SCAN", "place": "the interior of Si", "sort": "in place of Si", "height_over_the_boundary_A": -14.6, "neighbours": "4 Si at 2.31 to 2.32 Å", "replaces_atom": 52, "counts_as_the_interface": false, "energy_eV": {"r2SCAN": 2.14}, "raises_the_upper_ends_levels_against_the_lowers_by_eV": {"r2SCAN": 0.42}}, {"relaxed_in": "r2SCAN", "place": "the first atomic layer of Si", "sort": "in place of Si", "height_over_the_boundary_A": -0.5, "neighbours": "6 Si at 2.31 to 2.44 Å and 2 Ti at 3.29 to 3.37 Å", "replaces_atom": 114, "moved_off_that_site_A": 0.7, "counts_as_the_interface": true, "energy_eV": {"r2SCAN": -0.42, "HSE06": -0.33}, "electron_barrier_shift_eV": {"r2SCAN": -0.13, "HSE06": -0.14}}, {"relaxed_in": "r2SCAN", "place": "the first atomic layer of C49-TiSi₂", "sort": "in place of Ti", "height_over_the_boundary_A": 1.3, "neighbours": "8 Si at 2.40 to 3.21 Å and 4 Ti at 3.18 to 3.44 Å", "replaces_atom": 146, "counts_as_the_interface": true, "energy_eV": {"r2SCAN": 0.0, "HSE06": 0.0}, "electron_barrier_shift_eV": {"r2SCAN": -0.12, "HSE06": -0.14}}, {"relaxed_in": "r2SCAN", "place": "the first atomic layer of C49-TiSi₂", "sort": "in place of Ti", "height_over_the_boundary_A": 1.3, "neighbours": "8 Si at 2.40 to 2.78 Å and 3 Ti at 3.03 to 3.37 Å", "replaces_atom": 128, "counts_as_the_interface": true, "energy_eV": {"r2SCAN": 0.46}, "electron_barrier_shift_eV": {"r2SCAN": 0.04}}, {"relaxed_in": "r2SCAN", "place": "the first atomic layer of C49-TiSi₂", "sort": "in place of Ti", "height_over_the_boundary_A": 1.4, "neighbours": "9 Si at 2.47 to 2.91 Å and 2 Ti at 3.42 to 3.53 Å", "replaces_atom": 145, "counts_as_the_interface": true, "energy_eV": {"r2SCAN": 0.73}, "electron_barrier_shift_eV": {"r2SCAN": -0.11}}, {"relaxed_in": "r2SCAN", "place": "the first atomic layer of C49-TiSi₂", "sort": "in place of Ti", "height_over_the_boundary_A": 1.7, "neighbours": "8 Si at 2.41 to 2.93 Å and 2 Ti at 3.34 to 3.38 Å", "replaces_atom": 127, "counts_as_the_interface": true, "energy_eV": {"r2SCAN": 0.29}, "electron_barrier_shift_eV": {"r2SCAN": 0.01}}, {"relaxed_in": "r2SCAN", "place": "the interior of C49-TiSi₂", "sort": "in place of Si", "height_over_the_boundary_A": 8.0, "neighbours": "6 Si at 2.49 to 2.63 Å and 4 Ti at 2.61 to 2.95 Å", "replaces_atom": 197, "counts_as_the_interface": false, "energy_eV": {"r2SCAN": 1.45}}, {"relaxed_in": "r2SCAN", "place": "the interior of C49-TiSi₂", "sort": "in place of Ti", "height_over_the_boundary_A": 8.0, "neighbours": "9 Si at 2.33 to 3.20 Å and 3 Ti at 3.22 to 3.30 Å", "replaces_atom": 193, "moved_off_that_site_A": 0.6, "counts_as_the_interface": false, "energy_eV": {"r2SCAN": 2.44, "HSE06": 2.44}}, {"relaxed_in": "r2SCAN", "place": "the interior of C49-TiSi₂", "sort": "in place of Ti", "height_over_the_boundary_A": 9.8, "neighbours": "10 Si at 2.34 to 3.29 Å and 3 Ti at 3.24 to 3.31 Å", "replaces_atom": 170, "moved_off_that_site_A": 0.6, "counts_as_the_interface": false, "energy_eV": {"r2SCAN": 2.49}}], "change_in_an_electrons_potential_energy": {"about": "In r²SCAN, with the dopant on that lowest site: the median over the other atoms in slices of 4 Å, against the deep atoms of Si.", "height_over_the_boundary_A": [-30, -26, -21, -17, -14, -10, -6, -2, 2, 7, 10, 13, 17], "eV": [0.0, 0.0, 0.0, 0.0, 0.0, 0.0, -0.01, -0.01, -0.01, 0.08, 0.11, 0.12, 0.12]}, "structures": {"about": "Cartesian positions in Å, both relaxed in r²SCAN. The doped one has the lowest site at the interface, and began from PET-MAD's relaxed structure. Atoms count from 1.", "cell": [[-7.6993, 0.0, 0.0], [1.9248, -10.0016, 0.0], [0.0, 0.0, 61.5552]], "boundary_z": 38.29, "held_atoms": [1, 2, 8, 9, 15, 16, 22, 23, 29, 30, 36, 37, 43, 44, 45, 46, 47, 48, 187, 188, 189, 190, 191, 192, 217, 218, 219, 220, 221, 222], "clean": ["Si -0.001 -6.665 7.995", "Si -5.775 -5.553 8.755", "Si -5.774 -5.554 11.109", "Si -3.849 -4.443 11.895", "Si -3.848 -4.443 14.252", "Si -1.923 -3.332 15.037", "Si -1.922 -3.332 17.394", "Si -1.926 -3.331 7.995", "Si -0.001 -2.219 8.755", "Si 0.000 -2.220 11.109", "Si -5.774 -1.109 11.895", "Si -5.773 -1.109 14.251", "Si -1.923 -10.000 15.037", "Si -1.922 -10.000 17.394", "Si -3.851 -6.665 7.995", "Si -1.926 -5.553 8.755", "Si -1.924 -5.554 11.109", "Si 0.000 -4.443 11.895", "Si 0.002 -4.443 14.251", "Si -5.773 -3.332 15.037", "Si -5.772 -3.332 17.393", "Si -5.775 -3.331 7.995", "Si -3.851 -2.219 8.755", "Si -3.849 -2.220 11.109", "Si -1.924 -1.109 11.896", "Si -1.923 -1.109 14.252", "Si 1.927 -10.000 15.038", "Si 1.928 -10.000 17.395", "Si 1.924 -9.998 7.995", "Si -3.851 -8.887 8.755", "Si -3.849 -8.888 11.109", "Si -1.924 -7.777 11.895", "Si -1.923 -7.777 14.251", "Si 0.002 -6.666 15.036", "Si 0.003 -6.666 17.393", "Si -1.926 -9.999 7.995", "Si -0.001 -8.887 8.755", "Si 0.000 -8.888 11.109", "Si -5.774 -7.777 11.895", "Si -5.773 -7.777 14.251", "Si -3.848 -6.666 15.037", "Si -3.846 -6.667 17.394", "H -0.001 -6.665 6.500", "H -1.926 -3.330 6.500", "H -3.851 -6.664 6.500", "H -5.775 -3.331 6.500", "H 1.924 -9.999 6.500", "H -1.926 -9.999 6.500", "Si 0.003 -2.222 18.180", "Si 0.004 -2.222 20.537", "Si -5.770 -1.111 21.324", "Si -5.769 -1.111 23.682", "Si -1.919 -10.001 24.466", "Si -1.918 -10.001 26.824", "Si 0.006 -8.893 27.618", "Si 0.006 -8.895 29.979", "Si -5.766 -7.783 30.764", "Si 0.003 -8.889 18.179", "Si 0.004 -8.889 20.536", "Si -5.770 -7.778 21.322", "Si -5.769 -7.778 23.679", "Si -3.845 -6.667 24.466", "Si -3.845 -6.666 26.824", "Si -1.918 -5.554 27.604", "Si -1.917 -5.554 29.959", "Si 0.003 -4.439 30.752", "Si -3.847 -2.221 18.179", "Si -3.846 -2.222 20.535", "Si -1.921 -1.110 21.320", "Si -1.921 -1.111 23.676", "Si 1.928 -10.001 24.462", "Si 0.002 0.000 26.818", "Si -3.848 -8.892 27.601", "Si -3.850 -8.894 29.955", "Si -1.931 -7.778 30.735", "Si -3.846 -8.889 18.181", "Si -3.845 -8.889 20.538", "Si -1.920 -7.778 21.325", "Si -1.919 -7.777 23.683", "Si 0.008 -6.668 24.471", "Si 0.010 -6.669 26.831", "Si -5.766 -5.555 27.622", "Si -5.763 -5.555 29.986", "Si -3.830 -4.438 30.761", "Si -5.772 -5.556 18.177", "Si -5.770 -5.556 20.534", "Si -3.846 -4.445 21.318", "Si -3.845 -4.446 23.674", "Si -1.920 -3.335 24.456", "Si -1.918 -3.336 26.809", "Si 0.006 -2.226 27.592", "Si 0.007 -2.228 29.944", "Si -5.767 -1.122 30.720", "Si -1.921 -5.556 18.179", "Si -1.920 -5.556 20.536", "Si 0.005 -4.446 21.322", "Si 0.007 -4.447 23.679", "Si -5.767 -3.336 24.465", "Si -5.764 -3.336 26.822", "Si -3.837 -2.224 27.603", "Si -3.831 -2.224 29.959", "Si -1.905 -1.123 30.758", "Si -5.770 -7.788 33.127", "Si -3.854 -6.652 33.906", "Si -3.903 -6.689 36.279", "Si -1.950 -5.575 37.093", "Si 0.007 -4.444 33.115", "Si -5.755 -3.335 33.877", "Si -5.786 -3.346 36.238", "Si -3.890 -2.171 37.053", "Si -1.944 -7.780 33.085", "Si -0.020 -6.675 33.853", "Si -0.060 -6.722 36.193", "Si -5.875 -5.585 37.029", "Si -3.820 -4.435 33.125", "Si -1.897 -3.330 33.957", "Si -1.914 -3.309 36.369", "Si 0.056 -2.227 37.164", "Si -5.761 -1.123 33.068", "Si -3.840 -0.012 33.831", "Si -1.936 -9.962 36.165", "Si 0.005 -8.922 37.032", "Si -1.889 -1.117 33.121", "Si -7.656 -0.017 33.910", "Si -5.737 -10.000 36.276", "Si -3.818 -8.893 37.139", "Ti -4.142 -3.458 39.735", "Ti -1.058 -4.261 39.444", "Si -1.122 -6.907 39.541", "Si -4.159 -0.917 39.177", "Si -7.187 -0.156 39.555", "Si -5.681 -7.701 39.475", "Ti -3.443 -0.877 41.830", "Ti -0.305 -1.618 41.628", "Si -0.267 -4.184 41.858", "Si -1.468 -8.237 41.564", "Si -4.550 -7.464 41.687", "Si -5.000 -4.961 41.648", "Ti -0.816 -8.171 44.042", "Ti -5.354 -8.921 43.821", "Si -7.282 -1.511 44.077", "Si -0.793 -5.581 43.731", "Si -3.837 -4.792 43.884", "Si -4.284 -2.286 43.886", "Ti -3.200 -8.528 39.697", "Ti -0.054 -9.269 39.560", "Si -1.963 -1.842 39.566", "Si -3.261 -5.883 39.238", "Si -6.224 -5.092 39.356", "Si -6.692 -2.617 39.425", "Ti -2.472 -5.838 41.818", "Ti 0.650 -6.588 41.524", "Si 0.732 -9.174 41.886", "Si -2.423 -3.238 41.534", "Si -5.503 -2.484 41.699", "Si -4.032 -9.973 41.696", "Ti -1.771 -3.172 44.031", "Ti -6.324 -3.931 43.807", "Si -6.328 -6.514 44.047", "Si -1.753 -0.569 43.748", "Si -2.860 -9.793 43.906", "Si -3.324 -7.278 43.886", "Ti -0.106 -5.492 46.222", "Ti -4.654 -6.237 45.981", "Si -4.651 -8.826 46.272", "Si -0.095 -2.902 45.944", "Si -3.111 -2.116 46.107", "Si -1.643 -9.608 46.103", "Ti -7.094 -2.808 48.412", "Ti -3.942 -3.558 48.177", "Si -3.953 -6.146 48.459", "Si -7.087 -0.218 48.140", "Si -0.476 -9.437 48.313", "Si -0.933 -6.926 48.299", "Ti -6.388 -0.124 50.606", "Ti -3.233 -0.875 50.372", "Si -3.256 -3.481 50.661", "Si -4.458 -7.541 50.327", "Si 0.238 -6.755 50.512", "Si -0.220 -4.249 50.505", "Ti -3.743 -7.435 52.744", "Ti -0.620 -8.188 52.558", "Si -2.566 -0.768 52.875", "Si -3.807 -4.862 52.582", "Si -6.751 -4.078 52.733", "Si -7.208 -1.564 52.727", "Ti -3.010 -4.772 55.021", "Ti 0.145 -5.531 54.774", "Si 0.137 -8.117 55.055", "Si -3.002 -2.185 54.740", "Si -6.012 -1.404 54.901", "Si -4.552 -8.899 54.894", "Ti -1.063 -0.485 46.234", "Ti -5.611 -1.239 45.992", "Si -5.621 -3.829 46.265", "Si 0.877 -7.897 45.940", "Si -2.152 -7.116 46.106", "Si -2.609 -4.609 46.092", "Ti -6.131 -7.806 48.413", "Ti -2.978 -8.558 48.180", "Si -4.915 -1.146 48.461", "Si -6.128 -5.220 48.137", "Si -1.442 -4.439 48.309", "Si -1.895 -1.930 48.301", "Ti -5.425 -5.124 50.606", "Ti -2.271 -5.876 50.370", "Si -2.294 -8.483 50.660", "Si -5.421 -2.540 50.328", "Si -0.726 -1.754 50.511", "Si 0.745 -9.249 50.508", "Ti -4.705 -2.434 52.746", "Ti -1.583 -3.188 52.560", "Si -1.603 -5.770 52.873", "Si -2.844 -9.862 52.582", "Si -5.788 -9.079 52.732", "Si -6.245 -6.565 52.726", "Ti -2.047 -9.773 55.021", "Ti -0.817 -0.530 54.774", "Si -0.825 -3.116 55.055", "Si -2.040 -7.186 54.740", "Si -5.050 -6.405 54.901", "Si -5.515 -3.898 54.894"], "doped": ["Si -0.001 -6.665 8.026", "Si -5.775 -5.553 8.786", "Si -5.773 -5.562 11.140", "Si -3.848 -4.452 11.926", "Si -3.847 -4.459 14.282", "Si -1.922 -3.349 15.067", "Si -1.920 -3.356 17.424", "Si -1.926 -3.331 8.026", "Si -0.001 -2.219 8.786", "Si 0.001 -2.228 11.140", "Si -5.773 -1.118 11.926", "Si -5.772 -1.125 14.282", "Si -1.922 -10.017 15.067", "Si -1.920 -10.024 17.423", "Si -3.851 -6.665 8.026", "Si -1.926 -5.553 8.786", "Si -1.924 -5.562 11.140", "Si 0.001 -4.452 11.926", "Si 0.003 -4.459 14.281", "Si -5.772 -3.349 15.067", "Si -5.770 -3.356 17.423", "Si -5.775 -3.331 8.027", "Si -3.851 -2.219 8.786", "Si -3.849 -2.228 11.140", "Si -1.924 -1.118 11.926", "Si -1.922 -1.125 14.282", "Si 1.928 -10.017 15.067", "Si 1.930 -10.024 17.424", "Si 1.924 -9.998 8.026", "Si -3.851 -8.887 8.786", "Si -3.849 -8.896 11.140", "Si -1.924 -7.786 11.925", "Si -1.922 -7.793 14.281", "Si 0.003 -6.683 15.066", "Si 0.005 -6.690 17.423", "Si -1.926 -9.999 8.026", "Si -0.001 -8.887 8.786", "Si 0.001 -8.896 11.140", "Si -5.773 -7.786 11.926", "Si -5.771 -7.793 14.282", "Si -3.846 -6.683 15.067", "Si -3.845 -6.690 17.424", "H -0.001 -6.665 6.531", "H -1.926 -3.330 6.531", "H -3.851 -6.664 6.531", "H -5.775 -3.331 6.532", "H 1.924 -9.999 6.531", "H -1.926 -9.999 6.531", "Si 0.005 -2.247 18.209", "Si 0.007 -2.254 20.566", "Si -5.768 -1.144 21.352", "Si -5.766 -1.151 23.709", "Si -1.916 -10.041 24.493", "Si -1.915 -10.047 26.849", "Si 0.010 -8.940 27.641", "Si 0.010 -8.947 30.000", "Si -5.764 -7.838 30.788", "Si 0.005 -8.914 18.208", "Si 0.006 -8.921 20.565", "Si -5.768 -7.812 21.350", "Si -5.767 -7.819 23.706", "Si -3.843 -6.708 24.491", "Si -3.842 -6.715 26.848", "Si -1.915 -5.606 27.627", "Si -1.915 -5.615 29.980", "Si 0.004 -4.509 30.780", "Si -3.845 -2.246 18.208", "Si -3.844 -2.253 20.565", "Si -1.919 -1.143 21.349", "Si -1.918 -1.150 23.705", "Si 1.931 -10.043 24.492", "Si 0.007 -0.050 26.849", "Si -3.844 -8.939 27.629", "Si -3.846 -8.947 29.983", "Si -1.925 -7.836 30.767", "Si -3.845 -8.914 18.209", "Si -3.843 -8.921 20.566", "Si -1.918 -7.811 21.351", "Si -1.916 -7.817 23.709", "Si 0.010 -6.709 24.495", "Si 0.013 -6.716 26.853", "Si -5.763 -5.605 27.644", "Si -5.760 -5.611 30.006", "Si -3.827 -4.492 30.772", "Si -5.770 -5.580 18.208", "Si -5.768 -5.588 20.565", "Si -3.843 -4.478 21.349", "Si -3.841 -4.485 23.705", "Si -1.916 -3.374 24.489", "Si -1.913 -3.382 26.845", "Si 0.013 -2.276 27.631", "Si 0.017 -2.286 29.986", "Si -5.761 -1.168 30.766", "Si -1.920 -5.580 18.208", "Si -1.918 -5.587 20.565", "Si 0.007 -4.478 21.351", "Si 0.010 -4.485 23.708", "Si -5.764 -3.376 24.493", "Si -5.760 -3.383 26.850", "Si -3.835 -2.269 27.632", "Si -3.829 -2.272 29.989", "Si -1.898 -1.175 30.780", "Si -5.765 -7.846 33.150", "Si -3.850 -6.705 33.917", "Si -3.887 -6.729 36.282", "Si -1.936 -5.619 37.091", "Si 0.006 -4.530 33.141", "Si -5.761 -3.401 33.869", "Si -5.791 -3.420 36.209", "Si -3.909 -2.276 37.076", "Si -1.936 -7.846 33.120", "Si -0.013 -6.761 33.915", "Si -0.051 -6.821 36.272", "Si -5.868 -5.641 37.044", "Si -3.816 -4.493 33.129", "Si -1.892 -3.393 33.958", "Si -1.919 -3.367 36.353", "Si 0.054 -2.296 37.135", "Si -5.749 -1.170 33.119", "Si -3.810 -0.073 33.886", "Si -1.908 -10.047 36.229", "Si 0.026 -9.034 37.174", "Si -1.876 -1.177 33.139", "Si -7.657 -0.067 33.950", "Si -5.714 -10.046 36.318", "Si -3.769 -8.926 37.147", "Ti -4.147 -3.414 39.707", "Ti -1.046 -4.222 39.445", "Si -1.118 -6.919 39.576", "Si -4.453 -0.970 39.226", "Si -7.176 -0.103 39.568", "Si -5.657 -7.596 39.511", "Ti -3.457 -0.808 41.823", "Ti -0.329 -1.584 41.626", "Si -0.277 -4.154 41.856", "Si -1.528 -8.237 41.566", "Si -4.558 -7.447 41.719", "Si -5.007 -4.929 41.659", "Ti -0.815 -8.148 44.034", "Ti -5.360 -8.903 43.834", "Si -7.303 -1.493 44.079", "Si -0.793 -5.559 43.725", "Si -3.837 -4.775 43.888", "Si -4.290 -2.278 43.901", "Ti -3.248 -8.547 39.712", "Ir 0.125 -9.215 39.631", "Si -2.068 -1.754 39.630", "Si -3.238 -5.865 39.217", "Si -6.221 -5.086 39.352", "Si -6.731 -2.526 39.410", "Ti -2.483 -5.812 41.823", "Ti 0.657 -6.546 41.531", "Si 0.671 -9.138 41.971", "Si -2.444 -3.214 41.536", "Si -5.510 -2.449 41.714", "Si -4.079 -9.936 41.737", "Ti -1.781 -3.155 44.034", "Ti -6.327 -3.908 43.810", "Si -6.322 -6.488 44.049", "Si -1.796 -0.572 43.770", "Si -2.861 -9.779 43.925", "Si -3.324 -7.263 43.895", "Ti -0.109 -5.474 46.226", "Ti -4.653 -6.226 45.984", "Si -4.658 -8.814 46.280", "Si -0.100 -2.888 45.949", "Si -3.112 -2.102 46.113", "Si -1.646 -9.594 46.112", "Ti -7.095 -2.798 48.414", "Ti -3.944 -3.548 48.178", "Si -3.953 -6.137 48.459", "Si -7.090 -0.208 48.144", "Si -0.475 -9.429 48.316", "Si -0.934 -6.915 48.302", "Ti -6.389 -0.116 50.607", "Ti -3.232 -0.869 50.373", "Si -3.259 -3.476 50.661", "Si -4.458 -7.533 50.326", "Si 0.236 -6.749 50.513", "Si -0.221 -4.241 50.508", "Ti -3.743 -7.431 52.745", "Ti -0.620 -8.184 52.557", "Si -2.567 -0.766 52.876", "Si -3.809 -4.858 52.583", "Si -6.752 -4.076 52.734", "Si -7.208 -1.559 52.728", "Ti -3.010 -4.772 55.021", "Ti 0.145 -5.531 54.774", "Si 0.137 -8.117 55.055", "Si -3.002 -2.185 54.740", "Si -6.012 -1.404 54.901", "Si -4.552 -8.899 54.894", "Ti -1.071 -0.474 46.236", "Ti -5.614 -1.224 45.982", "Si -5.622 -3.814 46.267", "Si 0.873 -7.880 45.940", "Si -2.148 -7.097 46.110", "Si -2.610 -4.597 46.095", "Ti -6.132 -7.796 48.413", "Ti -2.976 -8.547 48.180", "Si -4.919 -1.136 48.464", "Si -6.126 -5.209 48.137", "Si -1.442 -4.429 48.312", "Si -1.895 -1.921 48.304", "Ti -5.427 -5.120 50.605", "Ti -2.272 -5.869 50.372", "Si -2.295 -8.477 50.662", "Si -5.423 -2.532 50.329", "Si -0.726 -1.749 50.513", "Si 0.744 -9.242 50.509", "Ti -4.706 -2.430 52.745", "Ti -1.584 -3.185 52.557", "Si -1.605 -5.766 52.875", "Si -2.844 -9.859 52.582", "Si -5.788 -9.075 52.733", "Si -6.244 -6.561 52.726", "Ti -2.047 -9.773 55.021", "Ti -0.817 -0.530 54.774", "Si -0.825 -3.116 55.055", "Si -2.040 -7.186 54.740", "Si -5.050 -6.405 54.901", "Si -5.515 -3.898 54.894"]}, "notes_on_the_results": {"warnings": ["At the interface r²SCAN puts Ir 0.42 eV lower in place of Si, so the main values aren't those of its lowest site.", "Inside C49-TiSi₂, r²SCAN puts Ir 0.99 eV lower in place of Si, so the main value from there isn't counted from its lowest site."]}, "run_times": ["r²SCAN relaxation in our DFT code, 22 runs (222 to 223 atoms): 208 to 557 s each on 16 vCPUs (AMD EPYC).", "search of the dopant's sites with the learned potential PET-MAD (222 atoms): 815 s on 16 vCPUs (AMD EPYC).", "r²SCAN single point in our DFT code, 21 runs (2 to 222 atoms): 3 to 855 s each on 16 vCPUs (AMD EPYC, Intel Xeon).", "HSE06 single point in our DFT code, 4 runs (222 atoms): 503 to 676 s each on 60 vCPUs (Intel Xeon).", "HSE06 single point in our DFT code, 4 runs (222 atoms): 317 to 384 s each on 32 vCPUs (AMD EPYC).", "HSE06 single point in our DFT code (2 atoms): 7 s on 16 vCPUs (AMD EPYC).", "HSE06 single point in our DFT code (6 atoms): 57 s on 16 vCPUs (AMD EPYC).", "r²SCAN relaxation in our DFT code, 3 runs (444 atoms): 441 to 713 s each on 32 vCPUs (AMD EPYC).", "r²SCAN single point in our DFT code, 3 runs (444 atoms): 325 to 753 s each on 32 vCPUs (AMD EPYC).", "r²SCAN band edges of a bulk crystal in our DFT code, 2 runs (2 atoms): 5 s each on 16 vCPUs (AMD EPYC).", "HSE06 band edges of a bulk crystal in our DFT code (2 atoms): 7 s on 16 vCPUs (AMD EPYC)."]}